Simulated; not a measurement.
{"step": "Rh(hfac)(CO)2* → Rh(hfac)(CO)* + CO*", "covered_by": "hfac*, 2 in the cell, or 1.1 a nm²", "abbreviations": {"hfac": "hexafluoroacetylacetonate, C5HO2F6"}, "face": "Rh(211)", "about": "Part of a network of reactions for the thermal atomic layer deposition of Rh on itself. The slab was cut from the crystal at rev-vdW-DF2's lattice (a = 3.811 Å), and is 8.4 Å thick, with its lowest 50% of atoms held. It has (111) terraces three atoms wide, between (100) steps. In rev-vdW-DF2's tests of this slab with Cl, CO and an adatom, a finer k-mesh than the energies' moved an energy of adsorption by up to 0.02 eV (1.3%), a wider cell (where the site was the same) by 0.006 eV (0.4%), and more held layers by 0.03 eV (1.7%), where the percentages are of those energies' mean size. The clean slab has no moment in rev-vdW-DF2, but r²SCAN+rVV10 has a magnetic state that is 2 meV an atom lower, which isn't used.", "method": "Plane-wave PAW DFT in our DFT code. rev-vdW-DF2 made the structures and vibrations, from starts that learned potentials proposed, and r²SCAN+rVV10, optB88-vdW and RPBE are single points on those structures. optB88-vdW is close kin to rev-vdW-DF2, so their agreement shows little. RPBE has no dispersion, so it binds large fragments too weakly, to the slab and to each other. A star marks what is adsorbed. Energies are electronic, with no zero-point energy unless they say so. PET-MAD ran with D3 dispersion. The slab is Rh120, with its lowest 60 atoms held, in a cell of 1.78 nm² by 27.5 Å, with a dipole correction. Its k-mesh is 2×2 shifted for structures and 2×2 shifted for energies, which are extrapolated from a Gaussian smearing of 0.2 eV. Each energy had a search for lower electronic states. rev-vdW-DF2's also tested for a magnet, and the other methods have spin only where it found one. In a bond or a structure the slab's atoms are marked (s) and the layer's (l), and z is from the slab's highest atom under the layer alone. Atoms count as bonded within 1.22 times the sum of their covalent radii plus 0.1 Å, and hollows of different stacking aren't told apart. Wavenumbers are with the slab held still, so by the reduced mass the stretch of a bond to one of its atoms is too low, by up to about half where that atom is much the lighter. The layer is held still too, so the stretch of a heavy atom's bond to one of its light atoms can be several times too low. The layer's copies are spectators, and whatever the equation names is added to them. Every structure has that same count, which stay whole on the slab but are arranged anew, and its energy is taken against the layer alone, as its own search arranged it, which needn't be the lowest way. What is added can squeeze the spectators into the rest of a small cell, which can cost more than on a wide face at this coverage. Only a metal atom that is added, bare or in a complex, may bond to spectators, and not if one of its ligands is their like. Any other bond to one counts as another species, and so as another step. Whether such a layer would form, or last at a process's temperature, isn't tested here. Each reactant and product is at its lowest found, in a cell of its own with the whole layer. But Rh(hfac)(CO)2* was sought by landing the free molecule, so a lower form may lie behind a barrier. A path may pass through such a form, and the values still count from the given one.", "the_layer_alone_in_rev-vdW-DF2": {"copies_by_their_bonds": {"C to 1 Rh (×3); O to 1 Rh (×2)": 1, "C to 1 Rh (×2); O to 1 Rh (×2)": 1}}, "search": "The learned potential PET-MAD began 18 scans and 40 guesses with the bonds half made, tried tops in 64 further arrangements of the spectators, and refined the lowest. DFT tried 3 of its lowest paths, and a lower one may exist. Moves between sites, of the spectators too, are taken to be faster than the step.", "known_errors": ["Against 15 barriers of small molecules on Ru, Rh, Ir and NiAl, derived from measurements (three are those of functionals that match molecular beams, one of them RPBE), the mean absolute error was 0.41 eV (46% of the mean size) in rev-vdW-DF2, 0.50 (55%) in r²SCAN+rVV10, 0.35 (39%) in optB88-vdW and 0.16 (18%) in RPBE. On average rev-vdW-DF2 put the 7 from the gas 0.56 eV (77%) too low, the 5 splittings on the surface 0.29 eV (31%) too low and the 3 recombinations 0.28 eV (22%) too high. In rev-vdW-DF2, 29 differences between them of over 0.2 eV (0.87 on average) were 58% off, and 86% had the right sign. So rev-vdW-DF2 missed our pass mark (0.2 eV and 25%, with differences under 50% off and 85% right in sign). RPBE met it. Trends between faces are barely tested. No measured case had a halogen, a precursor or a large ligand, or was on Mo or a silicide.", "In all 26 whole reactions that were checked against tabulated enthalpies (of metal halides, carbonyls and RuO₄), all four methods put the way from the gaseous precursor to the film too far uphill, by a mean 1.6 to 1.9 eV a molecule (47% to 57% of the mean size). Their spread doesn't show this error, and how it's shared among the steps is unknown.", "That check is of clean faces. Among spectators only two values were checked, water's binding among O on Ru and CO's barrier to burning among O on Rh (with 0.44 of a layer, against the measured 0.5), and the mean absolute error was 0.18 eV (20% of the mean size) in rev-vdW-DF2, 0.33 (37%) in r²SCAN+rVV10, 0.18 (21%) in optB88-vdW and 0.27 (30%) in RPBE. These are too few for a pass.", "A lower arrangement may exist. A fragment that is no step's reactant has seldom had such a start.", "Of 161 random states and tops on covered faces, a search twice as long from another seed found one lower by over 0.1 eV for 29 (18%), by 1.12 eV at most, and only a higher one for 25. It found one for 1 of the 2 that had none.", "In 14 random cases with no spin in the narrower cells, VASP's r²SCAN+rVV10 gave the saddles' heights over their two ends within 0.008 eV of this program's on average (1.0% of their mean size), and 0.04 eV at worst."], "outcome": "The top is a saddle that was converged on DFT's forces, with a negative curvature along its mode. DFT relaxations from its two sides gave the structures before and after it. Those could stop at 0.05 eV/Å, so either may be a shelf and no true minimum.", "top_above_the_reactants_eV": {"covered": {"rev-vdW-DF2": 0.12, "r²SCAN+rVV10": 0.11, "optB88-vdW": 0.12, "RPBE": 0.1, "range": "0.02 eV, 18% of their mean size (0.01 eV without RPBE)"}}, "top_above_the_free_molecule_eV": {"covered": {"rev-vdW-DF2": -3.23, "r²SCAN+rVV10": -4.22, "optB88-vdW": -3.24, "RPBE": 0.76, "range": "4.98 eV, 174% of their mean size (0.99 eV without RPBE)", "signs": "differ, but only by RPBE's"}, "clean": {"rev-vdW-DF2": -3.77, "r²SCAN+rVV10": -4.64, "optB88-vdW": -3.74, "RPBE": -0.91}}, "entrance": "PET-MAD pressed the molecule through the layer onto the slab and lifted it off in several ways, and DFT relaxed only the highest point of the lowest one or two, with the height of its centre held and springs that keep its bonds from stretching far, which can raise it. A point whose layer then moved by over 0.8 Å is passed over, so the easiest way in may be lower. It lay 7.2 Å from the slab, and at -0.06 eV against the free molecule in rev-vdW-DF2. So no clear barrier over the gas was seen, but the potential may hide one further in. The layer moved by up to 0.3 Å in that relaxation, so a point further in may lie higher.", "rates": {"about": "By transition-state theory, at kT/h over the highest in free energy of the top and the two sides, with no tunnelling, diffusion or count of equivalent paths. Where two fragments meet, a constant is per site, and is to be multiplied by both coverages. The adsorbate's atoms vibrate harmonically on a rigid slab, with imaginary modes and those under 50 cm⁻¹ raised to that, which understates the entropy of what is loosely bound. They leave out the layer's own vibrations and the entropy of its arrangements. The products apart have no energy here, so no rise to them is counted.", "°C": [200, 300, 400], "forward": {"rev-vdW-DF2_zero_point_change_to_the_top_eV": -0.02, "rev-vdW-DF2_prefactor_over_the_top_at_300_°C_per_s": "7.5e+12", "log10_rate_constant_per_s": {"rev-vdW-DF2": [11.7, 12.0, 12.1], "r²SCAN+rVV10": [11.8, 12.0, 12.2], "optB88-vdW": [11.7, 11.9, 12.1], "RPBE": [11.9, 12.1, 12.3], "range": [0.2, 0.2, 0.2], "range_without_RPBE": [0.1, 0.1, 0.1]}}, "from_the_gas": {"about": "Of an ideal gas that is trapped at every collision, and then either leaves or takes this step, on 15 sites a nm². It assumes a free way to where the path begins, which may be a ready hole in the layer, so the real chance may be orders of magnitude lower.", "collisions_per_site_and_s_at_10_Pa": [4200.0, 3800.0, 3500.0], "log10_chance_per_collision_if_the_way_in_is_free": {"rev-vdW-DF2": [0.0, 0.0, 0.0], "r²SCAN+rVV10": [0.0, 0.0, 0.0], "optB88-vdW": [0.0, 0.0, 0.0], "RPBE": [-14.2, -12.8, -11.7], "range": [14.2, 12.8, 11.7], "range_without_RPBE": [0.0, 0.0, 0.0]}}}, "in_rev-vdW-DF2": {"apart": {"Rh(hfac)(CO)2*": "Rh to 5 Rh; C to 1 Rh (×5); O to 1 Rh (×2)"}, "along_the_path": {"before": {"eV_against_the_top_on_the_structures_mesh": -0.11, "parting_Rh1–C4_Å": 2.03, "bonded": "Rh to 5 Rh; C to 1 Rh (×5); O to 1 Rh (×2)"}, "top": {"eV_against_the_top_on_the_structures_mesh": 0.0, "parting_Rh1–C4_Å": 2.54, "bonded": "Rh to 5 Rh; C to 1 Rh (×5); O to 1 Rh (×2)"}, "after": {"eV_against_the_top_on_the_structures_mesh": -0.08, "parting_Rh1–C4_Å": 3.31, "bonded": "Rh to 5 Rh; C to 1 Rh (×5); O to 1 Rh (×2)"}}, "at_the_top": {"bonds_to_the_slab_Å": {"Rh1–Rh(s)": [2.74, 2.74, 2.76, 2.78, 2.8], "C2–Rh(s)": [1.96], "C4–Rh(s)": [1.87], "O6–Rh(s)": [2.24], "C7–Rh(s)": [2.17], "C8–Rh(s)": [2.26], "C10–Rh(s)": [2.12], "O11–Rh(s)": [2.33]}, "own_bonds_Å": {"Rh1–C2": 1.98, "C2–O3": 1.18, "Rh1–C4": 2.54, "C4–O5": 1.16, "Rh1–O6": 2.29, "O6–C7": 1.36, "C7–C8": 1.45, "C8–C10": 1.46, "Rh1–O11": 2.22, "C10–O11": 1.37, "C10–C12": 1.54, "C12–F13": 1.36, "C12–F14": 1.35, "C12–F15": 1.35, "C7–C16": 1.53, "C16–F17": 1.37, "C16–F18": 1.35, "C16–F19": 1.35}, "bader_charge_e": -1.03, "bader_charges_e": {"Rh1": 0.48, "C2": 0.84, "O3": -1.05, "C4": 0.93, "O5": -1.07, "O6": -1.0, "C7": 0.54, "C8": -0.1, "C10": 0.51, "O11": -0.98, "C12": 1.76, "F13": -0.61, "F14": -0.63, "F15": -0.63, "C16": 1.75, "F17": -0.63, "F18": -0.63, "F19": -0.61}, "work_function_eV": {"the_layer_alone": 5.75, "with_it": 5.99}, "wavenumbers_cm-1": "95i 44 47 53 59 63 69 78 81 89 109 121 136 162 180 195 219 232 250 261 281 304 319 340 365 371 378 381 420 436 441 457 488 507 548 562 613 624 664 723 764 789 869 976 988 1058 1069 1106 1109 1160 1190 1204 1237 1393 1801 1952 3070", "to_the_nearest_spectators_Å": ["F18–F(l) 2.80", "C2–F(l) 2.92"], "structure_Å": "Rh1 0.00 0.00 0.86; C2 -0.62 -1.79 1.44; O3 -0.23 -2.47 2.32; C4 -2.11 0.99 1.85; O5 -2.03 1.15 3.00; O6 1.20 1.92 1.20; C7 2.46 1.99 1.70; C8 3.40 0.90 1.86; H9 4.20 1.10 2.58; C10 3.15 -0.52 1.63; O11 1.99 -0.97 1.08; C12 3.59 -1.42 2.80; F13 2.82 -1.15 3.89; F14 3.43 -2.73 2.52; F15 4.88 -1.20 3.15; C16 2.56 3.10 2.76; F17 2.10 4.29 2.28; F18 3.82 3.30 3.18; F19 1.80 2.79 3.83; Rh(s) -0.37 1.27 -1.56; Rh(s) 0.17 -1.39 -1.54; Rh(s) 2.05 0.35 -0.92; Rh(s) -2.47 0.84 0.03; Rh(s) -1.94 -1.83 -0.01; Rh(s) 1.45 2.99 -0.75; Rh(s) 3.83 2.14 0.02; Rh(s) 4.46 -0.51 -0.04; Rh(s) 2.58 -2.28 -0.77; F(l) 6.20 4.72 3.59; F(l) -3.01 -3.03 2.57"}}, "notes": ["Rh(hfac)(CO)2* is bound differently on the clean face (Rh to 5 Rh; C to 1 Rh (×4); O to 1 Rh), so the two faces' values are of unlike states.", "In RPBE the reactant lies above the free molecule at this structure, so barriers and rates from that state mean little there."], "run_times": ["a search for a fragment's layers with the learned potential PET-MAD (218 atoms): 7,872 s on 16 vCPUs (AMD EPYC).", "anneals by molecular dynamics, and relaxations with a learned potential, and not DFT (148 atoms): 172 s on one shared H100.", "relaxations with a learned potential, and not DFT (148 atoms): 2 s on one shared H100.", "rev-vdW-DF2 relaxation of a slab in our DFT code, 4 runs (148 atoms): 246 to 557 s each on 16 vCPUs (AMD EPYC).", "rev-vdW-DF2 single point on a slab in our DFT code, with a search for lower electronic states, 3 runs (148 to 167 atoms): 111 to 837 s each on 16 vCPUs (AMD EPYC, Intel Xeon).", "a search for a fragment's poses with the learned potential PET-MAD (139 atoms): 3,197 s on 16 vCPUs (Intel Xeon).", "a search for a step's saddles with the learned potential PET-MAD, 2 runs (139 to 167 atoms): 1,406 to 2,597 s each on 16 vCPUs (AMD EPYC).", "a search for a fragment's poses among spectators with the learned potential PET-MAD (167 atoms): 2,651 s on 16 vCPUs (AMD EPYC).", "rev-vdW-DF2 search for a saddle and its ends in our DFT code, with the learned potential PET-MAD choosing the steps (167 atoms): 3,733 s on 16 vCPUs (Intel Xeon).", "r²SCAN+rVV10 single point on a slab in our DFT code, with a search for lower electronic states, 2 runs (148 to 167 atoms): 448 to 1,124 s each on 16 vCPUs (AMD EPYC, Intel Xeon).", "optB88-vdW single point on a slab in our DFT code, with a search for lower electronic states, 2 runs (148 to 167 atoms): 143 to 166 s each on 16 vCPUs (AMD EPYC).", "RPBE single point on a slab in our DFT code, with a search for lower electronic states, 2 runs (148 to 167 atoms): 106 to 139 s each on 16 vCPUs (AMD EPYC).", "rev-vdW-DF2 force constants of an adsorbate by finite differences in our DFT code, 4 runs (167 atoms): 1,719 to 3,916 s each on 16 vCPUs (AMD EPYC, Intel Xeon)."]}